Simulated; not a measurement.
{"formula": "BaPb2IF5", "space_group": "P4/nmm", "property": "elastic stiffness", "method": {"name": "r²SCAN, from the stresses under strains of about 1% with the atoms relaxed, at 0 K", "program": "dft", "known_error": "In our tests of r²SCAN on semiconductors and insulators without moments, the bulk modulus was typically 6% from the measured one (167 crystals), and the shear modulus 4%, mostly too high (57)."}, "notes": ["The constants are the independent ones, in Voigt's notation, with x along a and y in the plane of a and b.", "The first three moduli are a polycrystal's, as Hill's means of Reuss's and Voigt's bounds, and they give the sound speeds and the Debye temperature. The hydrostatic bulk modulus is a single crystal's, in the limit of zero pressure. The minimum conductivity is Cahill's estimate of what vibrations alone would carry in the same solid fully disordered, at high temperature, and isn't the crystal's.", "An elastically stable crystal can still have unstable vibrations.", "The values leave out spin–orbit coupling.", "The remaining notes are on the crystal's structure and ground state.", "Without spin–orbit coupling, the gap in r²SCAN of a halide of Tl or Pb is typically about 10% too narrow.", "With spin–orbit coupling a gap in r²SCAN is usually too narrow, so it needn't be nearer the real one than the gap without."], "structure": {"origin_choice": 2, "cell": {"a": 6.05, "c": 10.006}, "sites": [["Ba", "2a", 0.75, 0.25, 0], ["Pb", "2c", 0.25, 0.25, 0.2629], ["Pb", "2c", 0.25, 0.25, 0.6961], ["I", "2b", 0.75, 0.25, 0.5], ["F", "2c", 0.25, 0.25, 0.0344], ["F", "8j", 0.0141, 0.0141, 0.8222]], "relaxed_in": "r²SCAN", "starting_structure": "a calculated one from the Materials Project"}, "values": {"bulk_modulus_GPa": 39.4, "shear_modulus_GPa": 16.3, "young_modulus_GPa": 42.9, "poisson_ratio": 0.32, "elastically_stable": true, "elastic_constants_GPa": {"C11": 63.7, "C12": 35.7, "C13": 29.5, "C33": 45.7, "C44": 13.7, "C66": 34.2}, "density_g_per_cm3": 7.02, "hydrostatic_bulk_modulus_GPa": 38.4, "bulk_modulus_bounds_GPa": [38.4, 40.3], "shear_modulus_bounds_GPa": [15.0, 17.5], "universal_anisotropy_index": 0.9, "bulk_over_shear_modulus": 2.42, "young_moduli_along_x_y_z_GPa": [38.4, 38.4, 28.2], "linear_compressibilities_along_x_y_z_per_TPa": [5.78, 5.78, 14.4], "longitudinal_sound_speed_km_per_s": 2.95, "transverse_sound_speed_km_per_s": 1.52, "mean_sound_speed_km_per_s": 1.7, "debye_temperature_K": 186, "minimum_lattice_thermal_conductivity_W_per_m_K": 0.45}, "ground_state": {"method": "r²SCAN", "program": "dft", "energy_above_hull_meV_per_atom": 0, "magnetic_order": "none"}, "run_times": {"this_property": ["r²SCAN relaxation in a fixed cell for the elastic constants, 5 runs (18 atoms, 75 k-points): from 9 s (1 step) to 26 s (6 steps) on 16 vCPUs (AMD EPYC), summing to 1.7 min."]}}